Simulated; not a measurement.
{"formula": "YPdAgSi2", "space_group": "I-4m2", "property": "plasma frequency and Fermi velocity", "method": {"name": "r²SCAN", "program": "Our DFT code and BoltzTraP2 26.3.1", "known_error": "In our tests on 28 metals, its plasma frequencies missed the measured ones by 13% in the median and were mostly too high, most of all in the magnets Fe and FeSn, at 1.7 and 2.6 times the measured."}, "notes": ["BoltzTraP2 interpolated the bands from 210 irreducible k-points. The sums over the Fermi surface are at 300 K, without spin–orbit coupling. The plasma frequency is Drude's, unscreened. All electrons are taken to have one mean free path λ, which isn't calculated. Correlations that make electrons heavier are left out."], "values": {"plasma_frequency_eV": 5.4, "rms_fermi_velocity_1e5_m_per_s": 8.22, "resistivity_times_mean_free_path_1e-16_ohm_m2": 14.2, "lowest_plasma_frequency_eV": 4.86, "highest_plasma_frequency_eV": 6.34, "resistivity_times_mean_free_path_along_best_axis_1e-16_ohm_m2": 10.4, "resistivity_times_mean_free_path_along_worst_axis_1e-16_ohm_m2": 17.3}, "structure": {"cell": {"a": 4.12, "c": 10.359}, "sites": [["Y", "2a", 0, 0, 0], ["Pd", "2c", 0, 0.5, 0.25], ["Ag", "2d", 0, 0.5, 0.75], ["Si", "4e", 0, 0, 0.3891]], "relaxed_in": "r²SCAN", "starting_structure": "a calculated one from the Open Quantum Materials Database"}, "ground_state": {"method": "r²SCAN", "program": "our DFT code", "energy_above_hull_meV_per_atom": 22, "magnetic_order": "none"}, "repeats": [{"of": "a sum over the Fermi surface", "report": ["Fermi surface at 300 K, on the structure that our DFT code relaxed, by BoltzTraP2 on VASP's bands in r²SCAN without spin–orbit coupling.", "The plasma frequency is 4.86 eV in the ab plane and 6.34 along c, with a root mean square of 5.40. The root-mean-square velocity is 8.22 × 10⁵ m/s. On its own k-mesh and at 300 K, this sum has 0.29 states per eV and atom at the Fermi level.", "With one mean free path for all electrons, the resistivity times that path is 17.4 × 10⁻¹⁶ Ω m² in the ab plane and 10.4 along c, with a harmonic mean of 14.2.", "Each run chooses its own uniform k-mesh, which here has 2,304 points, so part of any difference from another run may be the mesh's."], "run_times": {"this_calculation": ["BoltzTraP2, band interpolation and Boltzmann transport, 2 runs (5 atoms, 3 bands): 8 s (89 irreducible k-points) and 9 s (210 irreducible k-points) on 4 vCPUs (AMD EPYC)."]}}], "notes_on_the_results": {"notes": ["The plasma frequency is 4.86 eV in the ab plane and 6.34 along c, with a root mean square of 5.40. On their own k-mesh, these sums have 0.29 states per eV and atom at the Fermi level.", "The resistivity times λ is 17.3 × 10⁻¹⁶ Ω m² in the ab plane and 10.4 along c, with a harmonic mean of 14.2."]}, "run_times": {"this_property": ["Our DFT code, r²SCAN single point with band energies, 3 runs (5 atoms, 512 k-points): from 13 s (bands at 89 k-points) to 24 s (bands at 320 k-points) on 4 vCPUs (AMD EPYC), summing to 53 s.", "BoltzTraP2, band interpolation and Boltzmann transport, 2 runs (5 atoms, 3 bands): 8 s (89 irreducible k-points) and 9 s (210 irreducible k-points) on 4 vCPUs (AMD EPYC).", "Together these used 4.7 vCPU-minutes."]}}